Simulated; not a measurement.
{"film": "amorphous SiOₓ with x = 1.5", "gas": "O₂", "method": "Plane-wave PAW DFT in VASP 6.6.1, at Γ, in fixed periodic cells with one neutral molecule or atom of the gas. The learned potential PET-MAD-S 1.6, with D3, proposed the sites and paths, and chose the optimiser's steps. It knows no spin, so it was shown N₂ in place of O₂. The search can therefore miss places where O₂ takes an electron from the film or reacts with it. Any structure here was then relaxed on r²SCAN+rVV10's own forces, with a cutoff of 400 eV and VASP's standard PAW datasets for most non-metals. Those settings also gave the vibrations, and leave multiple bonds such as N₂'s about 1% too long. Energies are single points at those structures, with more accurate datasets and a cutoff of 600 eV, in r²SCAN+rVV10, rev-vdW-DF2, PBE0-D3(BJ) and r²SCAN. The last lacks long-range dispersion, and any of them may prefer another site or path than the first's. O₂ is held in its triplet. Energies have no zero-point or thermal term, unless they say so.", "cells": "The film is modelled by 5 periodic cells, with no surface, which were chosen from 12 for a low energy and a wide gap. Each was built from chosen groups, with no dangling bond, by Wooten, Winer and Weaire's bond switching on our own rough springs, at a chosen 2.2 g/cm³, so its chemistry is assumed, and a deposited film has more defects. The learned potential PET-MAD-S 1.6 then relaxed each, with or without a brief anneal, and kept whichever of 60 or more local disturbances lowered it, and r²SCAN+rVV10 relaxed it to zero stress. This case tried 5 of them, with their atoms relaxed again in VASP.", "check_against_measurements": "This case has no verdict of its own. r²SCAN+rVV10's medians, with zero-point energy, were compared with measurements by marks that were set beforehand. Plain, melt-quenched amorphous SiO₂ passes, against silica glass. For He, Ne, H₂, O₂, Ar and N₂ the barriers to diffusion are off by 0.11 eV (14%) on average, and the permeabilities, at 200 to 1,000 °C, by a factor of 5. With Kr too, the permeabilities' activation energies are off by 0.16 eV (19%). Ar's barriers are too high, and O₂'s and N₂'s too low. SiO₂ of ordinary density that was built by bond switching is too open: its permeabilities are about 30 times too high, and their activation energies just miss their mark of 25%. A looser set of four barriers to diffusion, whose real films may differ from these cells, is off by 44%, and misses its mark of 35%. He's in amorphous ZrSiO₄ is within 1%, and water's is too low by under 10% in SiO₂ and by about a quarter in porous SiCOH, but H₂'s in hydrogenated carbon is six times too high. Against membranes that probably have pores or defects, with no mark, the activation energies of He and H₂ in SiC:H are six to eight times too high, and in the most methylated SiCOH, He's is about 20% too high and CO₂'s a third of the measured one. So a deposited film may pass a gas far more easily than these cells do.", "known_errors": "These are of the barrier to permeation in r²SCAN+rVV10, with percentages of the values' mean size. A case's cells scatter by 0.42 eV (37%) on average, as a standard deviation, so a median of five is itself rough. In cells of 22 films, nearly all of light elements, eight k-points or single points in a second code (our DFT code) each moved it by under 0.01 eV (under 1%) on average. Relaxing at the final settings moved it by 0.02 eV (1%), mostly through one cell that fell by a fifth. In the learned potential, eight copies of the cell with one molecule lowered it by 0.04 eV (3%) on average, and by up to 0.12 eV, in the 20 that converged. A harder search from another seed gave the same value, to 0.03 eV, in 24 of 28 cells, a lower one in two, a higher one in one, and no path in one. ", "film_alone": {"atoms_in_a_cell": {"Si": 44, "O": 66}, "density_g_per_cm3": 2.21, "median_gap_at_Γ_eV": {"r²SCAN+rVV10": 3.02, "rev-vdW-DF2": 2.71, "PBE0-D3(BJ)": 4.58, "r²SCAN": 3.06}}, "definitions": "A cell's path is the lowest that was found on which the gas can go on without end, in any one direction, through the periodic film. A window is a narrow place between two voids, and a top is a maximum of the energy along a path. The barrier to permeation is the highest top's energy minus the free gas's, and is negative where the whole path lies below that. The barrier to diffusion is that top's energy minus the cell's lowest site's, for a gas that has come to equilibrium among the sites. The gas has to stay whole, with no new covalent bond, though it may bind to a metal's ion, and H₂O, NH₃, HF and H₂ to any cation. Nothing here includes pinholes, cracks, grain boundaries, pores wider than a cell or transport after a reaction, any of which can carry far more in a real film. The potential searched the windows, dropping any hop in which the gas reacts, and it alone shows that a path joins up. DFT converged those of its tops that could be the highest, and their rivals, and then relaxed to both sides of the highest. A ring is a loop of the film's bonds at that top. The gas is followed in straight lines from the top to the minima on both sides, and may cross the smallest ring well before or after the top, which counts only if that ring is still whole. A larger ring is also named if one was found around the gas at the top. A top's lowest vibration is taken for the one along the path, and is left out. The gas's vibrations are harmonic, with the film held. One whose force constant is negative or under 0.05 eV/Å² is listed as soft, and is raised to that wherever it's used. The film's strain energy is that of its atoms as they stand, with the gas taken away, minus the relaxed film's. Two of the film's atoms count as bonded up to 0.33 Å beyond their covalent radii's sum, but not a metal to a metal, Si or Ge, nor two cations that only share an edge. A bond is listed as broken or made only if their distance also changes by more than 0.5 Å.", "cells_with_a_value": 5, "median_barrier_to_permeation_eV": {"r²SCAN+rVV10": 0.59, "rev-vdW-DF2": 0.71, "PBE0-D3(BJ)": 0.79, "r²SCAN": 0.83}, "methods_with_dispersion_agree_on_that": {"on_the_sign": true, "spread_eV": 0.2, "as_a_percent_of_r²SCAN+rVV10's": 34}, "median_barrier_to_diffusion_eV": {"r²SCAN+rVV10": 0.9, "rev-vdW-DF2": 0.94, "PBE0-D3(BJ)": 0.99, "r²SCAN": 0.92}, "r²SCAN+rVV10's_medians_with_the_gas's_zero-point_energy_eV": {"permeation": 0.63, "diffusion": 0.93}, "rough_permeability": {"about": "By transition-state theory at each cell's highest top alone: (kT/h) × (q_top/q_gas) × exp(−E/kT) × L²/(3V) ÷ RT. E is the barrier to permeation with no zero-point energy, L the path's repeat and V the cell's volume. q_top is the partition function of the gas's vibrations there, less the lowest, and q_gas the free ideal gas's in a unit volume, both from the bottoms of their wells. Every method takes r²SCAN+rVV10's vibrations. For a dilute gas, the flux through a film is this times the difference in pressure, divided by the thickness. It leaves out other paths and tops, tunnelling, the film's own motion and any change in the film on heating. It's therefore uncertain by a power of ten at best, and by many where the barrier is high, the film is cold or the cells differ.", "median_log10_of_mol_per_m_s_Pa": {"25 °C": {"r²SCAN+rVV10": -26.0, "rev-vdW-DF2": -28.2, "PBE0-D3(BJ)": -29.6, "r²SCAN": -30.1}, "200 °C": {"r²SCAN+rVV10": -22.0, "rev-vdW-DF2": -23.4, "PBE0-D3(BJ)": -24.3, "r²SCAN": -24.6}, "400 °C": {"r²SCAN+rVV10": -19.9, "rev-vdW-DF2": -20.9, "PBE0-D3(BJ)": -21.5, "r²SCAN": -21.8}, "900 °C": {"r²SCAN+rVV10": -17.7, "rev-vdW-DF2": -18.2, "PBE0-D3(BJ)": -18.6, "r²SCAN": -18.7}}, "r²SCAN+rVV10's_in_each_cell": {"25 °C": [-32.1, -25.0, -26.0, -34.5, -15.2], "200 °C": [-26.0, -21.4, -22.0, -27.5, -15.1], "400 °C": [-22.8, -19.6, -19.9, -23.8, -14.9], "900 °C": [-19.4, -17.5, -17.7, -20.0, -14.6]}}, "by_cell": {"cell 1": {"search": "The potential tried 73 windows and relaxed 32 hops among 16 sites, in 31,424 force calls. The path repeats after 12.0 Å. DFT was run at 1 of its 2 tops, and at 1 of rival paths.", "highest_top": {"energy_above_the_free_gas_eV": {"r²SCAN+rVV10": 0.94, "rev-vdW-DF2": 1.08, "PBE0-D3(BJ)": 1.15, "r²SCAN": 1.19}, "r²SCAN+rVV10": {"it_is": "a converged saddle", "zero-point_energy_above_the_free_gas's_eV": 0.05, "gas's_wavenumbers_per_cm": [150, 190, 250, 290, 1590], "gas's_bonds_Å": [1.228], "nearest_contacts_Å": "O···O 2.43, O···O 2.45, O···O 2.61, O···O 2.66, O···O 2.81, O···Si 2.83", "gas's_Bader_charge": -0.06, "gas's_share_of_its_free_spin": 0.97, "from_its_centre_to_the_untouched_film's_nearest_atom_Å": 1.99, "film's_largest_move_Å": "O 0.46", "film's_strain_energy_eV": 0.43, "film's_bonds_changed": "none", "gas's_atoms_from_its_centre_Å": "O 0.04 -0.22 -0.57; O -0.04 0.22 0.57", "film's_atoms_within_4_Å_of_that_centre": "O 0.96 -1.94 1.09; O 1.03 2.33 -0.09; O -2.67 -0.01 0.18; O -1.54 2.25 -0.66; Si -0.06 2.52 -1.29; Si -0.53 -2.57 1.18; O 0.27 1.50 -2.52; Si -2.43 -1.22 1.22; Si -2.82 1.27 -0.78; Si 2.45 2.16 0.60; O 2.85 -0.89 -1.71; Si 2.58 -2.11 0.93; O 2.29 1.60 2.12; O 3.42 1.13 -0.18; Si 3.62 -0.46 -0.33; O -2.42 -0.72 2.79; O -2.89 0.90 -2.36; O -0.57 -3.90 0.21"}}, "barrier_to_diffusion_eV": {"r²SCAN+rVV10": 1.26, "rev-vdW-DF2": 1.35, "PBE0-D3(BJ)": 1.37, "r²SCAN": 1.29}, "the_step_across_that_top_in_r²SCAN+rVV10": {"gas's_move_Å": 6.4, "film's_largest_move_Å": 0.1, "smallest_ring_found_that_the_gas_passes_through": "Si₇O₅", "top_above_the_minima_on_its_two_sides,_at_the_relaxations'_settings_eV": [1.11, 1.21]}}, "cell 2": {"search": "The potential tried 72 windows and relaxed 20 hops among 17 sites, in 21,890 force calls. The path repeats after 12.1 Å. DFT was run at 2 of its 3 tops, and at 1 of rival paths.", "highest_top": {"energy_above_the_free_gas_eV": {"r²SCAN+rVV10": 0.52, "rev-vdW-DF2": 0.66, "PBE0-D3(BJ)": 0.74, "r²SCAN": 0.77}, "r²SCAN+rVV10": {"it_is": "a converged saddle", "zero-point_energy_above_the_free_gas's_eV": 0.05, "gas's_wavenumbers_per_cm": [160, 170, 240, 250, 1610], "gas's_bonds_Å": [1.227], "nearest_contacts_Å": "O···O 2.55, O···O 2.64, O···O 2.67, O···O 2.70, O···O 2.74, O···O 2.84", "gas's_Bader_charge": -0.05, "gas's_share_of_its_free_spin": 0.98, "from_its_centre_to_the_untouched_film's_nearest_atom_Å": 2.14, "film's_largest_move_Å": "O 0.38", "film's_strain_energy_eV": 0.27, "film's_bonds_changed": "none", "gas's_atoms_from_its_centre_Å": "O 0.27 -0.37 0.41; O -0.27 0.37 -0.41", "film's_atoms_within_4_Å_of_that_centre": "O -2.16 -1.12 0.54; O -1.49 1.11 1.88; O 2.47 1.06 -0.40; O 0.86 2.21 1.45; O 2.19 -1.53 -1.02; O 1.23 0.37 -2.59; Si 2.44 -0.03 -1.57; Si -2.51 -0.12 1.71; Si 2.38 1.98 0.93; Si -0.61 2.49 2.09; O -0.75 -1.53 -2.90; Si 1.38 -2.95 -0.99; Si -0.77 -2.79 -1.85; Si -2.30 -2.55 -0.20; Si 0.40 -0.61 -3.61; O 1.46 -3.51 0.53; O 3.17 1.17 2.09"}}, "barrier_to_diffusion_eV": {"r²SCAN+rVV10": 0.83, "rev-vdW-DF2": 0.92, "PBE0-D3(BJ)": 0.88, "r²SCAN": 0.85}, "the_step_across_that_top_in_r²SCAN+rVV10": {"gas's_move_Å": 4.8, "film's_largest_move_Å": 0.1, "smallest_ring_found_that_the_gas_passes_through": "Si₇O₅", "top_above_the_minima_on_its_two_sides,_at_the_relaxations'_settings_eV": [0.73, 0.75]}}, "cell 3": {"search": "The potential tried 71 windows and relaxed 15 hops among 26 sites, in 18,197 force calls. The path repeats after 12.2 Å. DFT was run at 2 of its 4 tops, and at 0 of rival paths.", "highest_top": {"energy_above_the_free_gas_eV": {"r²SCAN+rVV10": 0.59, "rev-vdW-DF2": 0.71, "PBE0-D3(BJ)": 0.79, "r²SCAN": 0.83}, "r²SCAN+rVV10": {"it_is": "a converged saddle", "zero-point_energy_above_the_free_gas's_eV": 0.05, "gas's_wavenumbers_per_cm": [110, 170, 260, 280, 1610], "gas's_bonds_Å": [1.225], "nearest_contacts_Å": "O···O 2.50, O···O 2.55, O···O 2.56, O···O 2.70, O···O 2.72, O···Si 2.79", "gas's_Bader_charge": -0.06, "gas's_share_of_its_free_spin": 0.97, "from_its_centre_to_the_untouched_film's_nearest_atom_Å": 2.32, "film's_largest_move_Å": "O 0.33", "film's_strain_energy_eV": 0.3, "film's_bonds_changed": "none", "gas's_atoms_from_its_centre_Å": "O -0.55 -0.24 0.10; O 0.55 0.24 -0.10", "film's_atoms_within_4_Å_of_that_centre": "O -0.62 2.15 -1.30; O -1.44 1.78 1.27; O 1.03 -2.42 0.03; O 0.90 -1.17 2.31; O -1.02 -2.07 -1.64; Si 1.92 -1.80 1.22; Si -0.89 2.87 0.15; O -0.75 0.19 -3.01; O 2.98 -0.66 0.73; Si -0.13 -3.14 -0.82; Si -0.47 1.77 -2.86; Si -2.08 1.05 2.57; Si -1.59 -1.18 -2.88; O -0.91 0.41 3.48; Si 0.38 -0.54 3.70; O -3.05 -0.23 2.24"}}, "barrier_to_diffusion_eV": {"r²SCAN+rVV10": 0.9, "rev-vdW-DF2": 0.94, "PBE0-D3(BJ)": 0.99, "r²SCAN": 0.92}, "the_step_across_that_top_in_r²SCAN+rVV10": {"gas's_move_Å": 5.1, "film's_largest_move_Å": 0.4, "smallest_ring_found_that_the_gas_passes_through": "Si₇O₇", "top_above_the_minima_on_its_two_sides,_at_the_relaxations'_settings_eV": [0.58, 0.57]}}, "cell 4": {"search": "The potential tried 72 windows and relaxed 25 hops among 16 sites, in 26,758 force calls. The path repeats after 16.6 Å. DFT was run at 2 of its 2 tops, and at 2 of rival paths.", "highest_top": {"energy_above_the_free_gas_eV": {"r²SCAN+rVV10": 1.08, "rev-vdW-DF2": 1.18, "PBE0-D3(BJ)": 1.33, "r²SCAN": 1.33}, "r²SCAN+rVV10": {"it_is": "a converged saddle", "zero-point_energy_above_the_free_gas's_eV": 0.06, "gas's_wavenumbers_per_cm": [210, 230, 270, 330, 1530], "gas's_bonds_Å": [1.232], "nearest_contacts_Å": "O···O 2.37, O···O 2.49, O···O 2.55, O···Si 2.67, O···O 2.69, O···O 2.72", "gas's_Bader_charge": -0.09, "gas's_share_of_its_free_spin": 0.95, "from_its_centre_to_the_untouched_film's_nearest_atom_Å": 1.99, "film's_largest_move_Å": "O 0.42", "film's_strain_energy_eV": 0.4, "film's_bonds_changed": "none", "gas's_atoms_from_its_centre_Å": "O -0.07 -0.58 -0.19; O 0.07 0.58 0.19", "film's_atoms_within_4_Å_of_that_centre": "O 1.46 0.07 -1.88; O 1.54 -0.81 1.78; O -1.21 -1.12 1.95; O -2.61 0.28 -0.01; O -1.24 0.72 -2.28; Si 0.33 1.18 -2.40; Si -2.32 0.04 1.59; Si 0.25 -1.22 2.69; O -1.67 1.39 2.21; Si -2.69 0.84 -1.53; Si 3.05 0.12 -1.47; O 3.34 -0.67 -0.08; Si 0.68 3.21 -1.26; O -0.39 3.56 -0.09; Si 3.12 -0.90 1.51; O 2.19 3.07 -0.57; O 0.32 -0.10 3.87"}}, "barrier_to_diffusion_eV": {"r²SCAN+rVV10": 1.4, "rev-vdW-DF2": 1.4, "PBE0-D3(BJ)": 1.5, "r²SCAN": 1.41}, "the_step_across_that_top_in_r²SCAN+rVV10": {"gas's_move_Å": 6.7, "film's_largest_move_Å": 0.1, "smallest_ring_found_that_the_gas_passes_through": "Si₆O₆", "top_above_the_minima_on_its_two_sides,_at_the_relaxations'_settings_eV": [1.38, 1.39]}}, "cell 5": {"search": "The potential tried 71 windows and relaxed 13 hops among 27 sites, in 11,091 force calls. The path repeats after 12.1 Å. DFT was run at 2 of its 5 tops, and at 0 of rival paths.", "highest_top": {"energy_above_the_free_gas_eV": {"r²SCAN+rVV10": -0.03, "rev-vdW-DF2": 0.09, "PBE0-D3(BJ)": 0.1, "r²SCAN": 0.19}, "r²SCAN+rVV10": {"it_is": "a converged saddle", "zero-point_energy_above_the_free_gas's_eV": 0.04, "gas's_wavenumbers_per_cm": [100, 160, 170, 170, 1640], "gas's_bonds_Å": [1.223], "nearest_contacts_Å": "O···O 2.65, O···O 2.70, O···O 2.72, O···O 2.88, O···O 3.09, O···O 3.10", "gas's_Bader_charge": -0.02, "gas's_share_of_its_free_spin": 0.99, "from_its_centre_to_the_untouched_film's_nearest_atom_Å": 2.49, "film's_largest_move_Å": "O 0.15", "film's_strain_energy_eV": 0.06, "film's_bonds_changed": "none", "gas's_atoms_from_its_centre_Å": "O 0.13 -0.57 -0.18; O -0.13 0.57 0.18", "film's_atoms_within_4_Å_of_that_centre": "O -1.60 0.09 -2.08; O 2.68 0.28 -0.42; O -0.33 -1.98 2.10; O 0.56 0.44 2.97; O -2.71 -1.39 1.13; O -3.20 0.88 -0.11; O 2.22 1.95 1.63; Si -2.78 1.13 -1.65; Si 0.30 -1.12 3.33; O 2.01 0.36 -2.91; Si -1.77 -2.61 1.66; Si 3.02 -0.32 -1.87; Si 3.36 1.22 0.72; Si -1.78 -1.07 -3.21; O -2.15 2.62 -1.82; Si 1.66 1.61 3.11; O 2.86 -1.93 -1.81; Si -3.80 -0.21 0.94; O -1.46 -3.68 0.47"}}, "barrier_to_diffusion_eV": {"r²SCAN+rVV10": 0.27, "rev-vdW-DF2": 0.34, "PBE0-D3(BJ)": 0.32, "r²SCAN": 0.29}, "the_step_across_that_top_in_r²SCAN+rVV10": {"gas's_move_Å": 4.3, "film's_largest_move_Å": 0.1, "smallest_ring_found_that_the_gas_passes_through": "Si₁₀O₉", "top_above_the_minima_on_its_two_sides,_at_the_relaxations'_settings_eV": [0.2, 0.06]}}}, "run_times": ["r²SCAN+rVV10 relaxation and vibrations of the free gas, in VASP (2 atoms): 442 s on 16 vCPUs (AMD EPYC).", "single points in r²SCAN+rVV10, then rev-vdW-DF2, then r²SCAN, then PBE0-D3(BJ), in VASP, 16 runs (2 to 112 atoms): 340 to 4,656 s each on 16 vCPUs (AMD EPYC, Intel Xeon).", "r²SCAN+rVV10 relaxation of the film alone, in VASP, 8 runs (110 atoms): 192 to 2,925 s each on 16 vCPUs (AMD EPYC, Intel Xeon).", "the search for sites and paths with the learned potential PET-MAD-S 1.6, 5 runs (112 atoms): 1,796 to 4,356 s each on 16 vCPUs (AMD EPYC, Intel Xeon).", "r²SCAN+rVV10 relaxation of the gas at a site, in VASP, 18 runs (112 atoms): 407 to 2,873 s each on 16 vCPUs (AMD EPYC, Intel Xeon).", "r²SCAN+rVV10 search for the saddle at a top, in VASP, 13 runs (112 atoms): 756 to 5,040 s each on 16 vCPUs (AMD EPYC, Intel Xeon).", "r²SCAN+rVV10 relaxations from both sides of the highest top, in VASP, 5 runs (112 atoms): 2,258 to 4,587 s each on 16 vCPUs (AMD EPYC).", "single points in r²SCAN+rVV10, in VASP, 10 runs (110 atoms): 245 to 683 s each on 16 vCPUs (AMD EPYC, Intel Xeon).", "r²SCAN+rVV10 vibrations of the gas in the held film, in VASP, 10 runs (112 atoms): 1,086 to 2,444 s each on 16 vCPUs (AMD EPYC, Intel Xeon)."]}